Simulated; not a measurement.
{"formula": "Ca2GdRuO6", "space_group": "Pc", "property": "Mössbauer parameters", "of": {"nucleus": "99Ru"}, "method": {"name": "r²SCAN", "program": "dft", "known_error": "In our tests its isomer shifts missed 11 measured ones by 0.06 mm/s on average, of a range of 1.9."}, "notes": ["The parameters are for atoms at rest. Velocities are for the γ ray of 89.4 keV. The coupling is eQVzz, for the excited level's tabulated quadrupole moment Q of +231 mb (Stone, IAEA, INDC(NDS)-0833, 2021).", "The hyperfine field rests on the calculated magnetic order, leaves out its orbital and dipolar parts, which can be as large, and isn't given as a value. In our tests on two oxides, with parallel spins, it was 0.9 and 2.9 times the measured one.", "The isomer shift is against Ru metal, from the density at the nucleus by a straight line that is fitted to the measured shifts of 11 sites. Four of those are complex ions, which we calculated in salts of our own choice. We haven't compared this nucleus's calculated couplings with measured ones.", "Spin–orbit coupling is left out, which can move the gradients at and beside Gd. In our tests it moved some heavy elements' by next to nothing, and Bi's in Bi₂Se₃ by over half.", "The gradients are those of the magnetic state, whose order, uneven filling of the orbitals or slight distortion can give a site a gradient or an asymmetry that the structure's symmetry forbids.", "The gradient at Ru depends on how its open d shell is filled, which spin–orbit coupling, left out here, can change. In our tests on four salts of Fe with nearly degenerate d orbitals, the splittings were mostly 1.6 to 3 times too large.", "The remaining notes are on the crystal's structure and ground state.", "r²SCAN can choose the wrong magnetic order, or give one to a crystal that really has none."], "caution": "The crystal's structure or ground state is in some doubt; see the notes after the results.", "structure": {"cell": {"a": 5.499, "b": 5.825, "c": 9.692, "beta": 124.65}, "sites": [["Ca", "2a", 0, 0.1897, 0], ["Ca", "2a", 0.2644, 0.2433, 0.7463], ["Gd", "2a", 0.5293, 0.3159, 0.491], ["Ru", "2a", 0.7631, 0.2492, 0.2456], ["O", "2a", 0.1201, 0.1943, 0.4735], ["O", "2a", 0.4191, 0.3079, 0.0183], ["O", "2a", 0.5279, 0.0779, 0.3029], ["O", "2a", 0.6606, 0.4743, 0.819], ["O", "2a", 0.8517, 0.0364, 0.6727], ["O", "2a", 0.9957, 0.4322, 0.1932]], "relaxed_in": "r²SCAN", "starting_structure": "a guess, made by putting other elements into another crystal's structure, and relaxing or resizing it with learned potentials"}, "values": {"sites": {"Ru": {"isomer_shift_mm_per_s": 0.07, "quadrupole_coupling_mm_per_s": -0.18, "Vzz_1e21_V_per_m2": -2.38, "asymmetry": 0.52, "Vzz_axis": "towards a neighbouring O", "contact_hyperfine_field_T": null}}}, "ground_state": {"method": "r²SCAN", "program": "dft", "energy_above_hull_meV_per_atom": 0, "magnetic_order": "antiferromagnetic"}, "notes_on_the_results": {"notes": ["At Ru the calculation gives a contact hyperfine field of size 50.0 T.", "By Löwdin's projections, Ru's d orbitals hold 5.93 electrons, and dxy + dx²−y² − (dxz + dyz)/2 − dz² is 0.00, with z along the axis of Vzz. These counts move charge from anions to cations, so they compare only between sites with like neighbours, and to about 0.03 electron. A positive imbalance makes Vzz more positive, but uneven p orbitals, which aren't counted, often outweigh it.", "The remaining notes are on the crystal's structure and ground state.", "Without a U, the gap in r²SCAN of a compound with moments on an open d shell can be several times too narrow.", "The ground state leaves out spin–orbit coupling, which is strong on Ru, and can change or remove the moments, and with them the order and any gap."]}, "run_times": {"this_property": ["r²SCAN single point with electric field gradients (20 atoms, 150 k-points, spin-polarised): 2.7 min on 16 vCPUs (Intel Xeon).", "r²SCAN single point (20 atoms, 150 k-points, spin-polarised): 3.6 min on 16 vCPUs (Intel Xeon).", "Together these used 1.7 vCPU-hours."]}}